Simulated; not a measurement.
{"series": "Crystals in P6_3/mcm with 4+6 Zr and 6 X in the primitive cell: Hall coefficients", "what_changes": "the element X, and at times its site or the structure's type", "about": "These values are gathered from the members' own records, and the series may have further members that aren't given here. A pair of members is compared in the methods that have both. The methods disagree on it if two put it in opposite orders, each by more than any stated margin, and it's otherwise too close to tell if one is within that margin. Signs are counted likewise. A percentage is null where the mean size is within the margin. Agreement between methods doesn't show that they're right.", "quantities": [{"quantity": "the mean weak-field Hall coefficient at 295 K, for equal mean free paths, in 1e-10 m³/C", "methods_and_checks": ["Plane-wave PAW DFT, on perfect crystals at zero pressure, some of which may really be disordered, or stable only at another pressure or temperature. The main method is r²SCAN. Every method takes the main one's 0 K lattice. The transport is semiclassical, and the scattering isn't calculated: all states are assumed to have equal paths. The mean is a third of the Hall tensor's trace, and is negative for electrons. Our Hall coefficients missed their lab check, which was fixed beforehand for equal paths. In 15 nonmagnetic compounds at room temperature, two of them silicides and none an aluminide, the main method's differed from the measured ones by a median 59%, with one sign wrong, and 5 of 14 elements' signs were wrong too. For equal times the compounds' differed by 57%, with no sign wrong. With the phonons' own scattering they differed by 39%, with no sign wrong, in the 14 that gave a value. Most of the measurements are of films or were read off figures, and three doubtful ones were left out. Other studies of three of our worst misses, which we looked for only afterwards, differ from those used by up to tenfold and lie nearer to ours, so these figures may overstate our errors up to twofold."], "members": [{"member": "Zr5Si3 (P6_3/mcm)", "note": "In HSE06 the program warned of a possible lower state, with a gap or unpaired spins, though true metals can get that warning too. None was searched for. For a field along at least one axis, the Hall coefficient's sign depends on the scattering. In r²SCAN its bands' parts of the mean Hall coefficient for equal paths nearly cancel, so unequal scattering could change even its sign. In PBEsol the Hall tensor's terms change sharply with energy, which our row of energies may not resolve, so at 295 K it may be 10% off or more.", "r²SCAN": 0.333, "PBEsol": -0.101, "LAK": 0.575, "HSE06": 4.17, "r²SCAN with spin–orbit coupling": 0.368}, {"member": "Zr5Ge3 (P6_3/mcm)", "note": "In HSE06 the program warned of a possible lower state, with a gap or unpaired spins, though true metals can get that warning too. None was searched for.", "r²SCAN": 2.12, "PBEsol": 1.28, "LAK": 2.09, "HSE06": 4.79, "r²SCAN with spin–orbit coupling": 2.42}, {"member": "Zr5Sn3 (P6_3/mcm)", "note": "In HSE06 the program warned of a possible lower state, with a gap or unpaired spins, though true metals can get that warning too. None was searched for. For a field along at least one axis, the Hall coefficient's sign depends on the scattering.", "r²SCAN": 2.58, "PBEsol": 1.62, "LAK": 2.87, "HSE06": 6.35, "r²SCAN with spin–orbit coupling": 2.88}, {"member": "Zr5Ir3 (P6_3/mcm)", "note": "In HSE06 the program warned of a possible lower state, with a gap or unpaired spins, though true metals can get that warning too. None was searched for. In r²SCAN its ρλ differs 2.7-fold between directions, so a polycrystal's Hall coefficient can lie far from this mean.", "r²SCAN": -3.74, "PBEsol": -2.95, "LAK": -3.65, "HSE06": -3.14, "r²SCAN with spin–orbit coupling": -7.09}, {"member": "Zr5Pt3 (P6_3/mcm)", "note": "In HSE06 the program warned of a possible lower state, with a gap or unpaired spins, though true metals can get that warning too. None was searched for. At 0 K, finer settings move r²SCAN's Hall tensor for equal times by over 5% of its largest component. In r²SCAN its ρλ differs 2.8-fold between directions, so a polycrystal's Hall coefficient can lie far from this mean. In LAK, HSE06 and r²SCAN with spin–orbit coupling the Hall tensor's terms change sharply with energy, which our row of energies may not resolve, so at 295 K it may be 10% off or more. ", "r²SCAN": 3.44, "PBEsol": 2.44, "LAK": 3.22, "HSE06": 0.272, "r²SCAN with spin–orbit coupling": -0.262}, {"member": "Zr5Pb3 (P6_3/mcm)", "note": "In HSE06 the program warned of a possible lower state, with a gap or unpaired spins, though true metals can get that warning too. None was searched for. For a field along at least one axis, the Hall coefficient's sign depends on the scattering. In r²SCAN its bands' parts of the mean Hall coefficient for equal paths nearly cancel, so unequal scattering could change even its sign.", "r²SCAN": 0.641, "PBEsol": 0.604, "LAK": 0.424, "HSE06": 1.82, "r²SCAN with spin–orbit coupling": 0.917}], "agreement": {"margin": 0.05, "all methods": {"on_each_member's_sign": {"agree": 4, "disagree": 2}, "on_each_pair's_order": {"agree": 10, "disagree": 5}}, "PBEsol against r²SCAN": {"on_each_member's_sign": {"agree": 5, "disagree": 1}, "on_each_pair's_order": {"agree": 15, "disagree": 0}, "mean_difference": -0.413, "mean_absolute_difference_as_percent_of_the_mean_size": 31.6, "mean_absolute_difference_in_changes_between_members_as_percent_of_their_mean_size": 27.5}, "LAK against r²SCAN": {"on_each_member's_sign": {"agree": 6, "disagree": 0}, "on_each_pair's_order": {"agree": 14, "disagree": 1}, "mean_difference": 0.0258, "mean_absolute_difference_as_percent_of_the_mean_size": 8.5, "mean_absolute_difference_in_changes_between_members_as_percent_of_their_mean_size": 9.2}, "HSE06 against r²SCAN": {"on_each_member's_sign": {"agree": 6, "disagree": 0}, "on_each_pair's_order": {"agree": 10, "disagree": 5}, "mean_difference": 1.48, "mean_absolute_difference_as_percent_of_the_mean_size": 118.4, "mean_absolute_difference_in_changes_between_members_as_percent_of_their_mean_size": 104.3}, "r²SCAN with spin–orbit coupling against r²SCAN": {"on_each_member's_sign": {"agree": 5, "disagree": 1}, "on_each_pair's_order": {"agree": 11, "disagree": 4}, "mean_difference": -1.02, "mean_absolute_difference_as_percent_of_the_mean_size": 61.9, "mean_absolute_difference_in_changes_between_members_as_percent_of_their_mean_size": 70.7}}}, {"quantity": "the mean weak-field Hall coefficient at 295 K, for equal relaxation times, in 1e-10 m³/C", "methods_and_checks": ["Plane-wave PAW DFT, on perfect crystals at zero pressure, some of which may really be disordered, or stable only at another pressure or temperature. The main method is r²SCAN. Every method takes the main one's 0 K lattice. The transport is semiclassical, and the scattering isn't calculated: all states are assumed to have equal times. The mean is a third of the Hall tensor's trace, and is negative for electrons. Our Hall coefficients missed their lab check, which was fixed beforehand for equal paths. In 15 nonmagnetic compounds at room temperature, two of them silicides and none an aluminide, the main method's differed from the measured ones by a median 59%, with one sign wrong, and 5 of 14 elements' signs were wrong too. For equal times the compounds' differed by 57%, with no sign wrong. With the phonons' own scattering they differed by 39%, with no sign wrong, in the 14 that gave a value. Most of the measurements are of films or were read off figures, and three doubtful ones were left out. Other studies of three of our worst misses, which we looked for only afterwards, differ from those used by up to tenfold and lie nearer to ours, so these figures may overstate our errors up to twofold."], "members": [{"member": "Zr5Si3 (P6_3/mcm)", "note": "In HSE06 the program warned of a possible lower state, with a gap or unpaired spins, though true metals can get that warning too. None was searched for. For a field along at least one axis, the Hall coefficient's sign depends on the scattering. In r²SCAN its bands' parts of the mean Hall coefficient for equal paths nearly cancel, so unequal scattering could change even its sign. In PBEsol the Hall tensor's terms change sharply with energy, which our row of energies may not resolve, so at 295 K it may be 10% off or more.", "r²SCAN": 3.83, "PBEsol": 3.72, "LAK": 3.98, "HSE06": 5.73, "r²SCAN with spin–orbit coupling": 3.92}, {"member": "Zr5Ge3 (P6_3/mcm)", "note": "In HSE06 the program warned of a possible lower state, with a gap or unpaired spins, though true metals can get that warning too. None was searched for.", "r²SCAN": 4.32, "PBEsol": 4.27, "LAK": 4.51, "HSE06": 6.12, "r²SCAN with spin–orbit coupling": 4.54}, {"member": "Zr5Sn3 (P6_3/mcm)", "note": "In HSE06 the program warned of a possible lower state, with a gap or unpaired spins, though true metals can get that warning too. None was searched for. For a field along at least one axis, the Hall coefficient's sign depends on the scattering.", "r²SCAN": 5.92, "PBEsol": 5.6, "LAK": 6.07, "HSE06": 7.94, "r²SCAN with spin–orbit coupling": 6.16}, {"member": "Zr5Ir3 (P6_3/mcm)", "note": "In HSE06 the program warned of a possible lower state, with a gap or unpaired spins, though true metals can get that warning too. None was searched for. In r²SCAN its ρλ differs 2.7-fold between directions, so a polycrystal's Hall coefficient can lie far from this mean.", "r²SCAN": -9.38, "PBEsol": -7.64, "LAK": -9.3, "HSE06": -8.75, "r²SCAN with spin–orbit coupling": -16.6}, {"member": "Zr5Pt3 (P6_3/mcm)", "note": "In HSE06 the program warned of a possible lower state, with a gap or unpaired spins, though true metals can get that warning too. None was searched for. At 0 K, finer settings move r²SCAN's Hall tensor for equal times by over 5% of its largest component. In r²SCAN its ρλ differs 2.8-fold between directions, so a polycrystal's Hall coefficient can lie far from this mean. In LAK, HSE06 and r²SCAN with spin–orbit coupling the Hall tensor's terms change sharply with energy, which our row of energies may not resolve, so at 295 K it may be 10% off or more. ", "r²SCAN": 2.33, "PBEsol": 2.38, "LAK": 0.192, "HSE06": -4.61, "r²SCAN with spin–orbit coupling": 0.721}, {"member": "Zr5Pb3 (P6_3/mcm)", "note": "In HSE06 the program warned of a possible lower state, with a gap or unpaired spins, though true metals can get that warning too. None was searched for. For a field along at least one axis, the Hall coefficient's sign depends on the scattering. In r²SCAN its bands' parts of the mean Hall coefficient for equal paths nearly cancel, so unequal scattering could change even its sign.", "r²SCAN": 4.89, "PBEsol": 5.2, "LAK": 4.8, "HSE06": 6.48, "r²SCAN with spin–orbit coupling": 5.52}], "agreement": {"margin": 0.05, "all methods": {"on_each_member's_sign": {"agree": 5, "disagree": 1}, "on_each_pair's_order": {"agree": 15, "disagree": 0}}, "PBEsol against r²SCAN": {"on_each_member's_sign": {"agree": 6, "disagree": 0}, "on_each_pair's_order": {"agree": 15, "disagree": 0}, "mean_difference": 0.27, "mean_absolute_difference_as_percent_of_the_mean_size": 8.4, "mean_absolute_difference_in_changes_between_members_as_percent_of_their_mean_size": 13.8}, "LAK against r²SCAN": {"on_each_member's_sign": {"agree": 6, "disagree": 0}, "on_each_pair's_order": {"agree": 15, "disagree": 0}, "mean_difference": -0.276, "mean_absolute_difference_as_percent_of_the_mean_size": 9.1, "mean_absolute_difference_in_changes_between_members_as_percent_of_their_mean_size": 14.7}, "HSE06 against r²SCAN": {"on_each_member's_sign": {"agree": 5, "disagree": 1}, "on_each_pair's_order": {"agree": 15, "disagree": 0}, "mean_difference": 0.167, "mean_absolute_difference_as_percent_of_the_mean_size": 48.5, "mean_absolute_difference_in_changes_between_members_as_percent_of_their_mean_size": 57.7}, "r²SCAN with spin–orbit coupling against r²SCAN": {"on_each_member's_sign": {"agree": 6, "disagree": 0}, "on_each_pair's_order": {"agree": 15, "disagree": 0}, "mean_difference": -1.27, "mean_absolute_difference_as_percent_of_the_mean_size": 32.6, "mean_absolute_difference_in_changes_between_members_as_percent_of_their_mean_size": 53.1}}}, {"quantity": "the transverse magnetoresistance at 295 K, in 10 T and for a path of 10 nm, in %", "methods_and_checks": ["Plane-wave PAW DFT, on perfect crystals at zero pressure, some of which may really be disordered, or stable only at another pressure or temperature. The main method is r²SCAN. Every method takes the main one's 0 K lattice. The transport is semiclassical, and the scattering isn't calculated: all states are assumed to have equal paths. It's a mean over three axes at right angles, and has no lab check."], "members": [{"member": "Zr5Si3 (P6_3/mcm)", "note": "In HSE06 the program warned of a possible lower state, with a gap or unpaired spins, though true metals can get that warning too. None was searched for.", "r²SCAN": 1.6, "PBEsol": 1.6, "LAK": 1.5, "HSE06": 1.4, "r²SCAN with spin–orbit coupling": 1.7}, {"member": "Zr5Ge3 (P6_3/mcm)", "note": "In HSE06 the program warned of a possible lower state, with a gap or unpaired spins, though true metals can get that warning too. None was searched for.", "r²SCAN": 1.8, "PBEsol": 1.9, "LAK": 1.7, "HSE06": 1.6, "r²SCAN with spin–orbit coupling": 1.9}, {"member": "Zr5Sn3 (P6_3/mcm)", "note": "In HSE06 the program warned of a possible lower state, with a gap or unpaired spins, though true metals can get that warning too. None was searched for.", "r²SCAN": 2.1, "PBEsol": 2.1, "LAK": 1.8, "HSE06": 1.7, "r²SCAN with spin–orbit coupling": 2.1}, {"member": "Zr5Ir3 (P6_3/mcm)", "note": "In HSE06 the program warned of a possible lower state, with a gap or unpaired spins, though true metals can get that warning too. None was searched for.", "r²SCAN": 5.2, "PBEsol": 5.4, "LAK": 5.3, "HSE06": 5.2, "r²SCAN with spin–orbit coupling": 3.9}, {"member": "Zr5Pt3 (P6_3/mcm)", "note": "In HSE06 the program warned of a possible lower state, with a gap or unpaired spins, though true metals can get that warning too. None was searched for.", "r²SCAN": 4.7, "PBEsol": 5.1, "LAK": 4.1, "HSE06": 3.6, "r²SCAN with spin–orbit coupling": 2.8}, {"member": "Zr5Pb3 (P6_3/mcm)", "note": "In HSE06 the program warned of a possible lower state, with a gap or unpaired spins, though true metals can get that warning too. None was searched for.", "r²SCAN": 2.3, "PBEsol": 2.4, "LAK": 2.2, "HSE06": 1.9, "r²SCAN with spin–orbit coupling": 2.2}], "agreement": {"margin": 0.01, "all methods": {"on_each_member's_sign": {"agree": 6, "disagree": 0}, "on_each_pair's_order": {"agree": 15, "disagree": 0}}, "PBEsol against r²SCAN": {"on_each_member's_sign": {"agree": 6, "disagree": 0}, "on_each_pair's_order": {"agree": 15, "disagree": 0}, "mean_difference": 0.133, "mean_absolute_difference_as_percent_of_the_mean_size": 4.5, "mean_absolute_difference_in_changes_between_members_as_percent_of_their_mean_size": 9.7}, "LAK against r²SCAN": {"on_each_member's_sign": {"agree": 6, "disagree": 0}, "on_each_pair's_order": {"agree": 15, "disagree": 0}, "mean_difference": -0.183, "mean_absolute_difference_as_percent_of_the_mean_size": 7.3, "mean_absolute_difference_in_changes_between_members_as_percent_of_their_mean_size": 15.2}, "HSE06 against r²SCAN": {"on_each_member's_sign": {"agree": 6, "disagree": 0}, "on_each_pair's_order": {"agree": 15, "disagree": 0}, "mean_difference": -0.383, "mean_absolute_difference_as_percent_of_the_mean_size": 13.0, "mean_absolute_difference_in_changes_between_members_as_percent_of_their_mean_size": 23.4}, "r²SCAN with spin–orbit coupling against r²SCAN": {"on_each_member's_sign": {"agree": 6, "disagree": 0}, "on_each_pair's_order": {"agree": 15, "disagree": 0}, "mean_difference": -0.517, "mean_absolute_difference_as_percent_of_the_mean_size": 19.8, "mean_absolute_difference_in_changes_between_members_as_percent_of_their_mean_size": 53.2}}}]}